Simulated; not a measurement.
{"formula": "AgAs2O6", "space_group": "C2/m", "property": "phonon spectrum", "method": {"name": "harmonic phonons by finite displacements in r²SCAN", "program": "Our DFT code for the forces and phonopy 4.13 for the interpolation, with our own scripts for the force constants and sums", "known_error": "In our tests of r²SCAN, 11 of 136 crystals with a measured structure had an imaginary mode, and in 7 crystals whose lowest mode was at 20i to 73i cm⁻¹, VASP's lay within 9 cm⁻¹ of it."}, "notes": ["The force constants are from frozen waves at 6 distinct wavevectors, on a superlattice that is at least 9 Å across.", "The zone's boundary is listed only where a wave doubles the cell.", "The dispersion's lines are in the reciprocal axes of the conventional cell, and run from Γ up to the wave that doubles the primitive cell. A point with * is interpolated, which is least sure for the lowest branches, and can make a real mode imaginary. On a superlattice under 10 Å across, a low mode with * can be off by half or more, as one was in our test of HfVGe. Without the LO–TO splitting, its longitudinal modes may be too low at ζ = 0, and any interpolated point is less sure.", "A negative frequency is an imaginary one.", "Wavevectors q are in the reciprocal axes of the conventional cell. After ≡ comes the shortest equivalent one.", "The remaining notes are on the crystal's structure and ground state.", "r²SCAN can choose the wrong magnetic order, or give one to a crystal that really has none."], "caution": "Some of these results are doubtful; see the notes after them.", "structure": {"cell": {"a": 4.834, "b": 8.463, "c": 4.86, "beta": 95.47}, "sites": [["Ag", "2a", 0, 0, 0], ["As", "4h", 0, 0.3299, 0.5], ["O", "4i", 0.3567, 0, 0.2917], ["O", "8j", 0.2088, 0.1877, 0.7113]], "relaxed_in": "r²SCAN", "starting_structure": "a calculated one, made by putting other elements into a structure from the Materials Project or the Crystallography Open Database and relaxing it with the learned potential PET-OMat"}, "values": {"has_imaginary_modes": true, "most_imaginary_frequency_cm-1": -80, "most_imaginary_at": "q = (0, 0, 1/2)", "highest_frequency_cm-1": 761, "optical_frequencies_at_gamma_cm-1": [131, 136, 193, 194, 269, 269, 334, 355, 358, 383, 386, 396, 521, 524, 531, 538, 593, 597, 624, 637, 706, 721, 732, 745], "frequencies_at_zone_boundary_cm-1": {"q = (0, 0, 1/2)": [-80, 85, 105, 119, 129, 184, 199, 255, 261, 324, 360, 366, 371, 386, 399, 477, 519, 534, 539, 566, 587, 649, 669, 698, 719, 746, 759], "q = (1, 0, 0) ≡ (0, 1, 0)": [-47, 102, 111, 112, 124, 191, 263, 271, 276, 292, 306, 339, 363, 414, 432, 490, 526, 541, 572, 594, 617, 632, 662, 711, 724, 735, 751], "q = (1, 0, 1/2) ≡ (0, 1, 1/2)": [86, 114, 116, 153, 158, 166, 257, 260, 263, 312, 313, 320, 348, 408, 440, 514, 532, 564, 588, 604, 624, 635, 644, 687, 714, 746, 750], "q = (1/2, 1/2, 0)": [93, 104, 111, 147, 149, 158, 252, 270, 275, 294, 324, 338, 349, 404, 420, 512, 535, 556, 584, 596, 608, 626, 670, 698, 727, 731, 756], "q = (1/2, 1/2, 1/2)": [95, 99, 126, 128, 151, 206, 247, 263, 272, 306, 321, 338, 338, 419, 439, 518, 524, 566, 576, 596, 630, 635, 654, 694, 718, 732, 750]}, "dispersion_cm-1": {"(ζ, 0, 0)": {"ζ = 0": [0, 0, 0, 131, 136, 193, 194, 269, 269, 334, 355, 358, 383, 386, 396, 521, 524, 531, 538, 593, 597, 624, 637, 706, 721, 732, 745], "ζ = 1/2*": [104, 112, 121, 144, 152, 157, 239, 259, 272, 307, 320, 351, 362, 368, 434, 504, 545, 559, 560, 590, 630, 632, 662, 702, 726, 732, 757], "ζ = 1": [-47, 102, 111, 112, 124, 191, 263, 271, 276, 292, 306, 339, 363, 414, 432, 490, 526, 541, 572, 594, 617, 632, 662, 711, 724, 735, 751]}, "(0, ζ, 0)": {"ζ = 0": [0, 0, 0, 131, 136, 193, 194, 269, 269, 334, 355, 358, 383, 386, 396, 521, 524, 531, 538, 593, 597, 624, 637, 706, 721, 732, 745], "ζ = 1/2*": [-44, 68, 105, 122, 163, 163, 204, 270, 273, 315, 353, 354, 363, 406, 408, 515, 522, 556, 576, 583, 584, 617, 640, 713, 723, 741, 745], "ζ = 1": [-47, 102, 111, 112, 124, 191, 263, 271, 276, 292, 306, 339, 363, 414, 432, 490, 526, 541, 572, 594, 617, 632, 662, 711, 724, 735, 751]}, "(0, 0, ζ)": {"ζ = 0": [0, 0, 0, 131, 136, 193, 194, 269, 269, 334, 355, 358, 383, 386, 396, 521, 524, 531, 538, 593, 597, 624, 637, 706, 721, 732, 745], "ζ = 1/4*": [-46, 52, 87, 117, 135, 189, 196, 261, 265, 329, 358, 361, 379, 386, 397, 510, 519, 532, 533, 577, 591, 643, 643, 702, 723, 741, 752], "ζ = 1/2": [-80, 85, 105, 119, 129, 184, 199, 255, 261, 324, 360, 366, 371, 386, 399, 477, 519, 534, 539, 566, 587, 649, 669, 698, 719, 746, 759]}}, "density_of_states": {"bin_width_cm-1": 40, "percent_of_modes": [0, 2, 8, 7, 5, 3, 8, 4, 8, 6, 4, 1, 4, 7, 8, 7, 4, 5, 9, 0], "percent_imaginary": 0.3}, "mean_frequency_cm-1": null, "zero_point_energy_meV_per_atom": null, "vibrational_entropy_J_per_K_mol_atoms": null, "isochoric_heat_capacity_J_per_K_mol_atoms": null}, "ground_state": {"method": "r²SCAN", "program": "our DFT code", "energy_above_hull_meV_per_atom": 7, "magnetic_order": "antiferromagnetic", "kind_of_order_is_decided_in_this_method": false}, "notes_on_the_results": {"notes": ["With so small a gap the electrons are smeared by 0.15 eV, as a metal's are, which can put some of them across it.", "The band gap in r²SCAN is too small for Born charges, so the LO–TO splitting is left out near Γ, and the top of each band of modes may be too low. So may the highest frequency, and any gap between the bands may be too wide or not be real.", "There are imaginary modes at 2 of the 6 wavevectors that were calculated. The lowest calculated mode is 80i cm⁻¹ at q = (0, 0, 1/2). It has 57% of its kinetic energy on As and 43% on O, and moves the atoms mostly along b. O moves furthest. So the crystal would distort at 0 K, unless zero-point motion prevents it. Heat can make such a structure stable, which harmonic phonons can't show.", "The sums over the modes don't count as values, since they need every mode to be real. With every imaginary mode, which is 0.3% of all, taken as a real one of the same size, the sums over the zone give a mean frequency of 416 cm⁻¹, a zero-point energy of 77.4 meV per atom, and at 298 K an entropy of 16.7 and a heat capacity of 17.6 J/(K·mol of atoms). The lowest gap in the spectrum runs from 285 to 292 cm⁻¹.", "The forces are those of its calculated antiferromagnetic order at 0 K.", "The remaining notes are on the crystal's structure and ground state.", "The crystal's relaxation began in space group P-31m with 9 atoms in the primitive cell, and didn't keep that symmetry.", "The crystal lies 7 meV per atom above another structure of this formula, one from our own calculations in space group C2/c.", "The magnetic order is undecided, since the states that were compared may fill their orbitals differently.", "Against the structure on which the magnetic orders were first compared, the lowest one's relaxation strains the crystal by up to 5.0% and shifts atoms by up to 0.10 Å.", "Without a U, the gap in r²SCAN of a compound with moments on an open d shell can be several times too narrow."]}, "run_times": {"this_property": ["Our DFT code, r²SCAN single point, 74 runs (spin-polarised): from 44 s (18 atoms, 336 k-points) to 2.5 min (36 atoms, 168 k-points) on 16 vCPUs (AMD EPYC), summing to 1.8 h.", "phonopy, phonon spectrum and thermal properties from given force constants (9 atoms): 2 s on 4 vCPUs (AMD EPYC).", "phonopy, phonon density of states from given force constants (9 atoms): 2 s on 4 vCPUs (AMD EPYC).", "phonopy, phonon dispersion from given force constants (9 atoms): 2 s on 4 vCPUs (AMD EPYC).", "Together these used 29 vCPU-hours."]}}